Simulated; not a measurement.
{"property": "hyperfine couplings of a paramagnetic defect, as ESR and ENDOR would see them", "host": "monoclinic ZrO₂", "formula": "ZrO2", "defect": "Sc on a site of Zr next to Ta on a site of Zr", "symbol": "Sc_Zr–Ta_Zr", "charge": 2, "spin_S": "1", "method": "Every coupling is calculated by DFT, and not measured, in the plane-wave PAW program VASP 6.6.1 (a patched build), with the tensors as in Szász, Hornos, Marsman and Gali (Phys. Rev. B 88, 075202). Each is under its method's name: the screened hybrid HSE06; DD-PBE0, an unscreened hybrid with a share of 1/ε∞ = 0.206 of exact exchange (with ε∞ from r²SCAN in our DFT code); the meta-GGA r²SCAN; or the GGA PBEsol. With less exact exchange a trapped carrier tends to spread further. The cell has 144 sites, on r²SCAN's lattice from our DFT code, with the Γ point alone, a cutoff of 400 eV and the PAW files O, Sc_sv, Ta_sv_GW and Zr_sv_GW. The starting structure and the spin came from an earlier search over sites, shapes and spins, in r²SCAN and HSE06 in our DFT code. HSE06 relaxed it at that spin, aiming at forces under 0.05 eV/Å. Each method was then made self-consistent at that one structure and spin, from HSE06's orbitals. The contact term includes VASP's perturbative term for the core's polarisation at O and Sc, which VASP finds with a GGA's potential in every method. It leaves out the frozen core's polarisation at Ta and Zr. No quadrupole coupling is given for Ta, as the field gradient there depends too much on the PAW file or on spin–orbit coupling. No zero-field splitting is given, since this method can't give one for spins on heavier atoms or on separate anions. The calculation is scalar-relativistic, with no spin–orbit coupling, and so has no g shift and no orbital term. It has no vibrations either. Nuclear spins, moments and abundances are from EasySpin's table, after Stone (IAEA INDC(NDS)-0658 and 0650).", "lab_check": "For nuclei other than transition-metal guests' own, the method passed its check against 73 measured couplings of 45 centres: HSE06's median error in a coupling's size was 7%, with 65 within 30%. DD-PBE0's was 7%, r²SCAN's 10% and PBEsol's 19%. HSE06's median error in 16 measured quadrupole couplings' sizes was 8%, and 58 of 71 centres had the point group of their source's model. Signs weren't checked, and many of the measured values were read from abstracts or from others' tables. Another 8 measured centres have no finished calculation.", "known_error": "In tests in HSE06 on a few centres, the largest coupling of the atom with the most spin changed by up to 7% in a cell twice as large (5 centres, in SiC, AlN, Si₃N₄ and HfO₂), by up to 3% with a higher cutoff and finer grids (9 centres), and by under 1% when relaxed further (10). In the first two of those tests, weaker couplings changed by up to 11% and 6%. All of those were at the Γ point. For five more centres in smaller cells of InGaZnO₄, In₂O₃ and ZnO, three of them at a mean-value point, the higher cutoff and finer grids changed none by over 4%. In narrower gaps the spin reaches further, and the errors are larger: for Se⁺ in Si, in PBEsol, 512 sites on a mesh changed the nearest Si's coupling by about 20%, and a weaker one by over a factor of two. Each PAW file was tested on a few small radicals or free ions, against all-electron X2C in PySCF in the same functional, with the coupling's operator by our own code. Each isotope below has VASP's error in a for the worst test with s-like spin, and for the worst with pure p or d spin, whose a comes from polarisation alone, where there was such a test. Those errors are percentages of the all-electron HSE06 value, and a positive one lies on the side away from zero. With p or d spin, much of r²SCAN's and PBEsol's difference from HSE06 in a is this error in the core's treatment, so b and the atoms' spins compare the functionals more fairly. The field gradients weren't tested in that way. Quadrupole couplings of B, Zn, Ga, Ge and In may be somewhat off. Searching 61 defects again, with three times the random moves, found a lower state at 7 of their 183 stable charges (4%).", "definitions": "Couplings are for H = S·A·I, with the state's whole spin S, and include the sign of the isotope's magnetic moment. The isotropic part a is the contact term. The axial part b is half of the dipolar principal value of largest size, so an axial tensor has a + 2b along its axis and a − b across it. At g = 2, 28.0 MHz splits a line by 1 mT. Vzz is the electric field gradient's principal value of largest size, and η is |Vxx − Vyy|/|Vzz|. In the methods other than HSE06, b and Vzz are from the principal values whose axes lie nearest to HSE06's. An atom's spin is the net spin, in electrons, of all the space that is nearer to it than to any other atom, so a vacancy's is shared among its neighbours. The parts by angular momentum are those within its PAW sphere, which misses much of a diffuse orbital and can take in some of a neighbour's. Places are in Å from the defect's middle. They and the axes are in the Cartesian frame of the primitive cell below. A small v is a vacancy.", "notes": ["No a is given in r²SCAN for Ta. In the other methods it may be well off too, through the PAW file. ", "A small a of Zr is rough, and wasn't used in finding the point group. The couplings were calculated with VASP's fine grid doubled. "], "structure_in_HSE06": {"in_words": "One Sc lies on a 7-fold site of Zr, with 7 O at 2.05 to 2.27 Å. One Ta lies on a 7-fold site of Zr, with 7 O at 1.94 to 2.21 Å. Those two atoms are 3.46 Å apart.", "atoms_as_element_x_y_z_spin": ["Sc -0.83 -0.24 -1.50 -0.02", "Ta 0.83 0.24 1.50 0.00", "O 2.01 1.62 0.82 0.00", "O 2.45 -0.87 1.77 0.00", "O -2.14 -1.68 -0.87 0.10", "O 0.24 -1.22 0.18 0.00", "O 1.55 0.86 3.33 0.00", "O -0.68 1.30 2.43 0.00", "O 0.58 -1.40 -2.56 0.00", "O -0.24 1.23 -0.07 0.00", "O -2.64 0.92 -1.86 0.85", "O 0.12 1.32 -2.75 0.02", "O -0.24 -1.28 2.71 0.00", "O -1.82 -0.95 -3.42 0.83"]}, "spin_on_all_atoms_by_element": {"HSE06": {"O": 2.08, "Sc": -0.02, "Ta": 0.0, "Zr": -0.06}, "DD-PBE0": {"O": 2.08, "Sc": -0.02, "Ta": 0.0, "Zr": -0.06}, "r²SCAN": {"O": 2.1, "Sc": -0.02, "Ta": 0.0, "Zr": -0.07}, "PBEsol": {"O": 2.08, "Sc": -0.02, "Ta": 0.0, "Zr": -0.07}}, "isotopes": {"⁴⁵Sc": {"I": "7/2", "γ/2π_MHz/T": 10.359, "Q_barn": -0.22, "natural_abundance_percent": 100.0, "tests_on_radicals": {"with pure d spin": {"all_electron_a_in_HSE06_MHz": -230, "VASP's_error_percent": {"HSE06": 3, "r²SCAN": -24, "PBEsol": 4}}, "with s-like spin": {"all_electron_a_in_HSE06_MHz": 1569, "VASP's_error_percent": {"HSE06": -4, "r²SCAN": 1, "PBEsol": -4}}, "VASP's_error_in_b_in_HSE06_percent": 13}}, "¹⁸¹Ta": {"I": "7/2", "γ/2π_MHz/T": 5.163, "Q_barn": 3.17, "natural_abundance_percent": 99.988, "tests_on_radicals": {"with pure d spin": {"all_electron_a_in_HSE06_MHz": -978, "VASP's_error_percent": {"HSE06": 28, "r²SCAN": 41, "PBEsol": 19}}}}, "¹⁷O": {"I": "5/2", "γ/2π_MHz/T": -5.774, "Q_barn": -0.0256, "natural_abundance_percent": 0.038, "tests_on_radicals": {"with s-like spin": {"all_electron_a_in_HSE06_MHz": -275, "VASP's_error_percent": {"HSE06": 3, "r²SCAN": 15, "PBEsol": 6}}, "with pure p spin": {"all_electron_a_in_HSE06_MHz": -58.8, "VASP's_error_percent": {"HSE06": 5, "r²SCAN": 69, "PBEsol": 19}}, "VASP's_error_in_b_in_HSE06_percent": 2}}, "⁹¹Zr": {"I": "5/2", "γ/2π_MHz/T": -3.975, "Q_barn": -0.176, "natural_abundance_percent": 11.22, "tests_on_radicals": {"with pure d spin": {"all_electron_a_in_HSE06_MHz": 241, "VASP's_error_percent": {"HSE06": 16, "r²SCAN": 58}}, "with s-like spin": {"all_electron_a_in_HSE06_MHz": -255, "VASP's_error_percent": {"HSE06": -12, "r²SCAN": -9, "PBEsol": -10}}, "VASP's_error_in_b_in_HSE06_percent": 0}}}, "about_the_shells": "No symmetry was imposed on the runs. The approximate point group has those of the crystal's operations that keep the nearby atoms within 0.07 Å (0.2 Å in a flexible network, if its bonds match), and the main spins and their couplings within 15%, in HSE06 or on a mesh if one was run. Spins and tensors are averaged over it, since the supercell and its k-point often have less symmetry than the defect. Where they split like nuclei by more than that, the group found is too low. A shell is the nuclei of one element that lie about as far from the defect's middle and whose principal values match within about 5% of the largest, by symmetry or by chance. Its values are their mean, and its place, neighbours and axis are those of one of them. Only the defect's own atoms, those with the most spin and the most strongly coupled are given, and none that lies nearly as close to the defect's image in the next cell. The values are for one frozen structure, whose spin can be gathered on fewer atoms than ESR finds. A real centre that hops or tunnels between like distortions shows their average, and one on another of the host's sites may differ.", "approximate_point_group": "C1", "shells": [{"nucleus": "⁴⁵Sc", "count": 1, "role": "the defect's own", "place_Å": "-0.83 -0.24 -1.50", "from_the_nearest_atom_with_the_most_spin_Å": 2.18, "neighbours": "7 O at 2.05 to 2.27 Å", "spin_on_each_atom": {"HSE06": -0.02, "DD-PBE0": -0.021, "r²SCAN": -0.022, "PBEsol": -0.018}, "spin_in_its_sphere_in_HSE06": {"s": -0.003, "p": -0.004, "d": -0.021}, "isotropic_a_MHz": {"HSE06": -12.1, "DD-PBE0": -11.6, "r²SCAN": -14.1, "PBEsol": -9.49}, "core's_part_of_a_in_HSE06_MHz": 1.45, "axial_b_MHz": {"HSE06": 0.31, "DD-PBE0": 0.31, "r²SCAN": 0.24, "PBEsol": 0.36}, "principal_values_in_HSE06_MHz": [-12.6, -12.1, -11.5], "quadrupole_coupling_eQVzz/h_MHz": {"HSE06": 11.9, "DD-PBE0": 11.6, "r²SCAN": 10.9, "PBEsol": 9.44}, "η_in_HSE06": 0.28}, {"nucleus": "¹⁸¹Ta", "count": 1, "role": "the defect's own", "place_Å": "0.83 0.24 1.50", "from_the_nearest_atom_with_the_most_spin_Å": 4.88, "neighbours": "7 O at 1.94 to 2.21 Å", "spin_on_each_atom": {"HSE06": 0.0, "DD-PBE0": 0.0, "r²SCAN": 0.0, "PBEsol": -0.001}, "isotropic_a_MHz": {"HSE06": -0.42, "DD-PBE0": -0.42, "PBEsol": -0.91}, "axial_b_MHz": {"HSE06": 0.05, "DD-PBE0": 0.05, "r²SCAN": 0.04, "PBEsol": 0.06}, "principal_values_in_HSE06_MHz": [-0.48, -0.45, -0.32]}, {"nucleus": "¹⁷O", "count": 1, "role": "the one with the most spin in HSE06", "place_Å": "-2.64 0.92 -1.86", "neighbours": "1 Sc at 2.18 Å and 2 Zr at 2.21 to 2.27 Å", "spin_on_each_atom": {"HSE06": 0.85, "DD-PBE0": 0.827, "r²SCAN": 0.758, "PBEsol": 0.6}, "spin_in_its_sphere_in_HSE06": {"s": 0.012, "p": 0.674}, "isotropic_a_MHz": {"HSE06": -21.8, "DD-PBE0": -19.9, "r²SCAN": -43.4, "PBEsol": -10.6}, "core's_part_of_a_in_HSE06_MHz": 53.1, "axial_b_MHz": {"HSE06": -62.2, "DD-PBE0": -60.8, "r²SCAN": -56.2, "PBEsol": -42.0}, "principal_values_in_HSE06_MHz": [-146, 40.9, 40.0], "axis_of_b_in_HSE06": "0.48 0.66 -0.58", "quadrupole_coupling_eQVzz/h_MHz": {"HSE06": -14.8, "DD-PBE0": -14.4, "r²SCAN": -13.2, "PBEsol": -9.48}, "η_in_HSE06": 0.08}, {"nucleus": "¹⁷O", "count": 1, "place_Å": "-1.82 -0.95 -3.42", "from_the_nearest_atom_with_the_most_spin_Å": 2.57, "neighbours": "2 Zr at 2.18 to 2.20 Å and 1 Sc at 2.27 Å", "spin_on_each_atom": {"HSE06": 0.829, "DD-PBE0": 0.802, "r²SCAN": 0.723, "PBEsol": 0.564}, "spin_in_its_sphere_in_HSE06": {"s": 0.012, "p": 0.66}, "isotropic_a_MHz": {"HSE06": -21.8, "DD-PBE0": -19.8, "r²SCAN": -41.9, "PBEsol": -10.3}, "core's_part_of_a_in_HSE06_MHz": 52.0, "axial_b_MHz": {"HSE06": -61.0, "DD-PBE0": -59.3, "r²SCAN": -54.0, "PBEsol": -40.0}, "principal_values_in_HSE06_MHz": [-144, 39.6, 38.9], "axis_of_b_in_HSE06": "-0.46 -0.62 0.64", "quadrupole_coupling_eQVzz/h_MHz": {"HSE06": -14.6, "DD-PBE0": -14.1, "r²SCAN": -12.7, "PBEsol": -9.11}, "η_in_HSE06": 0.2}, {"nucleus": "¹⁷O", "count": 1, "place_Å": "-2.15 -1.68 -0.87", "from_the_nearest_atom_with_the_most_spin_Å": 2.83, "neighbours": "1 Sc at 2.05 Å and 2 Zr at 2.08 to 2.18 Å", "spin_on_each_atom": {"HSE06": 0.104, "DD-PBE0": 0.116, "r²SCAN": 0.144, "PBEsol": 0.177}, "spin_in_its_sphere_in_HSE06": {"s": 0.003, "p": 0.094}, "isotropic_a_MHz": {"HSE06": -11.0, "DD-PBE0": -10.7, "r²SCAN": -14.6, "PBEsol": -8.23}, "core's_part_of_a_in_HSE06_MHz": 7.63, "axial_b_MHz": {"HSE06": 4.63, "DD-PBE0": 5.07, "r²SCAN": 6.09, "PBEsol": 6.96}, "principal_values_in_HSE06_MHz": [-20.0, -11.3, -1.78], "quadrupole_coupling_eQVzz/h_MHz": {"HSE06": -1.19, "DD-PBE0": -1.25, "r²SCAN": -1.26, "PBEsol": -1.28}, "η_in_HSE06": 0.31}, {"nucleus": "¹⁷O", "count": 1, "place_Å": "-2.27 1.62 -4.40", "from_the_nearest_atom_with_the_most_spin_Å": 2.65, "neighbours": "3 Zr at 2.03 to 2.25 Å", "spin_on_each_atom": {"HSE06": 0.102, "DD-PBE0": 0.111, "r²SCAN": 0.133, "PBEsol": 0.159}, "spin_in_its_sphere_in_HSE06": {"s": 0.003, "p": 0.093}, "isotropic_a_MHz": {"HSE06": -10.1, "DD-PBE0": -9.69, "r²SCAN": -13.1, "PBEsol": -6.99}, "core's_part_of_a_in_HSE06_MHz": 7.58, "axial_b_MHz": {"HSE06": 4.62, "DD-PBE0": 4.96, "r²SCAN": 5.74, "PBEsol": 6.35}, "principal_values_in_HSE06_MHz": [-17.3, -12.2, -0.91], "axis_of_b_in_HSE06": "0.89 0.45 0.11", "quadrupole_coupling_eQVzz/h_MHz": {"HSE06": -1.1, "DD-PBE0": -1.12, "r²SCAN": -1.08, "PBEsol": -1.17}, "η_in_HSE06": 0.73}, {"nucleus": "¹⁷O", "count": 1, "place_Å": "-1.35 -1.68 -5.99", "from_the_nearest_atom_with_the_most_spin_Å": 5.05, "neighbours": "3 Zr at 2.06 to 2.15 Å", "spin_on_each_atom": {"HSE06": 0.041, "DD-PBE0": 0.048, "r²SCAN": 0.066, "PBEsol": 0.096}, "spin_in_its_sphere_in_HSE06": {"s": 0.001, "p": 0.038}, "isotropic_a_MHz": {"HSE06": -2.95, "DD-PBE0": -2.93, "r²SCAN": -5.14, "PBEsol": -3.1}, "core's_part_of_a_in_HSE06_MHz": 3.08, "axial_b_MHz": {"HSE06": -3.72, "DD-PBE0": -4.2, "r²SCAN": -5.56, "PBEsol": -7.48}, "principal_values_in_HSE06_MHz": [-10.4, 0.86, 0.68], "axis_of_b_in_HSE06": "-0.29 0.60 0.74", "quadrupole_coupling_eQVzz/h_MHz": {"HSE06": 0.68, "DD-PBE0": 0.74, "r²SCAN": 0.95, "PBEsol": 1.18}, "η_in_HSE06": 0.99}, {"nucleus": "⁹¹Zr", "count": 1, "place_Å": "-3.61 0.22 -3.79", "from_the_nearest_atom_with_the_most_spin_Å": 2.27, "neighbours": "7 O at 2.03 to 2.27 Å", "spin_on_each_atom": {"HSE06": -0.026, "DD-PBE0": -0.025, "r²SCAN": -0.026, "PBEsol": -0.02}, "spin_in_its_sphere_in_HSE06": {"s": -0.005, "p": -0.002, "d": -0.02}, "isotropic_a_MHz": {"HSE06": 9.92, "DD-PBE0": 9.46, "r²SCAN": 9.29, "PBEsol": 8.29}, "axial_b_MHz": {"HSE06": -0.14, "DD-PBE0": -0.12, "r²SCAN": -0.13, "PBEsol": -0.03}, "principal_values_in_HSE06_MHz": [10.1, 9.98, 9.64], "axis_of_b_in_HSE06": "0.89 0.34 -0.31", "quadrupole_coupling_eQVzz/h_MHz": {"HSE06": 27.5, "DD-PBE0": 26.9, "r²SCAN": 25.4, "PBEsol": 23.1}, "η_in_HSE06": 0.18}], "agreement_between_methods": {"about": "Each is against HSE06. The overlap is 1 − Σ|s − s′|/Σ(|s| + |s′|) over all atoms, and is 1 where their spins are the same. The counts and the mean are over the shells above that have a principal value of 5 MHz or more in HSE06, and the mean is of the changes' sizes, in the principal value whose axis lies nearest to that of HSE06's largest. DD-PBE0 has nearly HSE06's share of exact exchange in this host, so their agreement is little test.", "DD-PBE0": {"overlap_of_the_atoms'_spins": 0.98, "shells_with_the_same_sign_of_a": "7 of 7", "same_strongest_shell": true, "mean_change_in_the_largest_principal_value_percent": 4}, "r²SCAN": {"overlap_of_the_atoms'_spins": 0.9, "shells_with_the_same_sign_of_a": "7 of 7", "same_strongest_shell": true, "mean_change_in_the_largest_principal_value_percent": 20}, "PBEsol": {"overlap_of_the_atoms'_spins": 0.76, "shells_with_the_same_sign_of_a": "7 of 7", "same_strongest_shell": true, "mean_change_in_the_largest_principal_value_percent": 28}}, "host_crystal": {"space_group": "P2_1/c", "primitive_cell_Å": ["5.1534 0.0000 -0.0098", "0.0000 5.2249 0.0000", "-0.8617 0.0000 5.2606"], "supercell_matrix": [[-1, -2, -1], [1, -2, 1], [-2, 1, 1]], "nearest_image_Å": 12.5}, "run_times": ["a rough start in PBEsol or PBEsol+U, an HSE06 relaxation, and the couplings in HSE06 and then in the three other methods, in VASP (144 atoms): 11,065 s on 16 vCPUs (Intel Xeon)."]}